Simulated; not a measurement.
{"formula": "MgMn3CrO8", "space_group": "Cm", "property": "band gap", "method": {"name": "HSE06, without phonons or spin–orbit coupling", "program": "dft", "known_error": "In our tests on 44 magnetic insulators of 3d metals, HSE06 missed the measured gap, mostly an edge of absorption, by 0.7 eV on average, and was usually too wide."}, "notes": ["Whether the gap is direct is judged in the zone of the magnetic cell, which is twice as large as the crystal's primitive cell and folds its bands.", "The remaining notes are on the crystal's structure and ground state.", "r²SCAN+U can choose the wrong magnetic order, or give one to a crystal that really has none."], "caution": "The crystal's structure or ground state is in some doubt; see the notes after the results.", "values": {"band_gap_eV": 2.33, "gap_type": "indirect", "least_direct_gap_eV": 2.65, "sizes_of_the_largest_moments_within_atomic_spheres_μB": {"Mn": 3.33, "Cr": 2.44}}, "structure": {"cell": {"a": 10.148, "b": 5.749, "c": 5.814, "beta": 123.03}, "sites": [["Mg", "2a", 0, 0, 0], ["Mn", "2a", 0.3842, 0, 0.1288], ["Mn", "4b", 0.1314, 0.2557, 0.6225], ["Cr", "2a", 0.3836, 0, 0.6217], ["O", "2a", 0.1268, 0, 0.838], ["O", "2a", 0.1464, 0, 0.4118], ["O", "2a", 0.6156, 0, 0.8245], ["O", "2a", 0.6452, 0, 0.4271], ["O", "4b", 0.3618, 0.2271, 0.8609], ["O", "4b", 0.4125, 0.2239, 0.3963]], "relaxed_in": "r²SCAN+U (U = 1.7 eV on Mn and 1 eV on Cr)", "starting_structure": "a calculated one from the Materials Project"}, "ground_state": {"method": "r²SCAN+U", "program": "dft", "energy_above_hull_meV_per_atom": 47, "band_gap_eV": 1.01, "magnetic_order": "antiferromagnetic"}, "notes_on_the_results": {"notes": ["The remaining notes are on the crystal's structure and ground state.", "Learned potentials relaxed some other structures of this formula and put them higher, and DFT didn't calculate them, so one may still be lower."]}, "run_times": {"this_property": ["HSE06 single point with band energies (26 atoms, 24 k-points, bands at 4 k-points, spin-polarised): 99 s on 16 vCPUs (AMD EPYC)."]}}